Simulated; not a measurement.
{"formula": "PuSi2", "space_group": "I4_1/amd", "property": "altermagnetism and spin splitting", "method": {"name": "r²SCAN", "program": "dft", "known_error": "Its classing of a given order agreed with a second analysis for all 137 antiferromagnets in our tests, so it is as sure as the calculated order and structure."}, "notes": ["These values belong to the calculated collinear order, which may well not be the real one, and another order would have others.", "The values leave out spin–orbit coupling.", "The remaining notes are on the crystal's structure and ground state.", "A real form can lie above another if it is made at high pressure or temperature. DFT can also misrank two forms, as r²SCAN puts rutile above anatase, and hcp Co above bcc.", "A partly filled 5f shell has several states in r²SCAN, and a calculation can end in one that is up to 0.1 eV per atom above the lowest, with another gap and another ranking of the magnetic orders. In our tests, r²SCAN's volumes for metals with moments on plutonium ran from 6% too small to 10% too large.", "The moments on plutonium are the spins alone, without the orbital moment, which opposes the spin and is usually as large or larger. The real moments on plutonium, and their order, may be quite different, and in many such metals they vanish. With five 5f electrons plutonium's real moment is about 1 μB at most, and with six it is zero, so a larger spin here doesn't mean a larger real moment.", "DFT can miss strong correlation in the 5f bands of plutonium, so the real states at the Fermi level may be quite different.", "r²SCAN can give a metal moments that are too large, or that the real one lacks, and can choose the wrong order."], "caution": "The crystal's structure or ground state is in some doubt; see the notes after the results.", "values": {"is_altermagnet": false, "largest_spin_moment_within_a_sphere_μB": 4.99}, "structure": {"origin_choice": 2, "cell": {"a": 4.029, "c": 13.968}, "sites": [["Pu", "4a", 0, 0.75, 0.125], ["Si", "8e", 0, 0.25, 0.292]], "relaxed_in": "r²SCAN", "starting_structure": "a measured one from the Crystallography Open Database"}, "ground_state": {"method": "r²SCAN", "program": "dft", "energy_above_hull_meV_per_atom": 21, "magnetic_order": "antiferromagnetic"}, "notes_on_the_results": {"notes": ["In the calculated order, spins are opposed in 5/8 of the Pu–Pu pairs at 4.03 Å and in half at 5.70 Å. The real crystal's pattern can be another.", "It isn't an altermagnet, since a translation takes one spin's atoms to the other's, which makes the two spins' bands the same at every k-point. None of the orders that were searched is one.", "The remaining notes are on the crystal's structure and ground state.", "Its volume ends 5% larger than in the measured structure from which it began, which is beyond the usual error.", "The crystal lies 21 meV per atom above another structure of this formula, one from the Materials Project in space group P6/mmm.", "In its magnetic order, a distortion strains the crystal by up to 0.5%, which is averaged out in the structure that is given.", "Spin–orbit coupling takes the ground state's density of states at the Fermi level from 0.47 to 0.96 per eV per atom. So large a change may come from a sharp peak, and is then unreliable."]}}